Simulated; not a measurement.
{"formula": "Zr2NiAs", "space_group": "P2_1/m", "property": "relaxed structure and formation energy", "method": {"name": "r²SCAN", "program": "dft", "known_error": "On compounds other than oxides and halides in our tests, it missed measured formation enthalpies by 0.06 eV per atom and volumes by 1.6% on average. Its competing phases and elements may have used any of our builds. Put on one zero, their energies agreed within 0.13 meV per atom in nine of ten, but about one magnetic run in fifty ended in another state."}, "notes": ["A learned potential took the relaxation's first steps, and DFT finished it. No distortion of lower symmetry was looked for, except any that an order of spins or orbitals brings, so the crystal may be unstable against one.", "The hull is built from a list of measured and predicted phases of these elements, in the same method. Most of those were relaxed by a learned potential and then loosely by DFT, which in a few left the potential's cell as it was.", "In our tests the cohesive energies of 22 transition metals missed by 0.4 eV per atom on average, and a compound carries its elements' errors in proportion.", "The states at the Fermi level are averaged over about 0.1 eV.", "A label such as Zr1 counts that element's sites, in the structure's order.", "The formation energy is relative to ω-Zr (lower in r²SCAN than its usual form), ferromagnetic fcc Ni and black As (not its usual form).", "Our list of phases has no other structure of this formula, so none was compared."], "values": {"formation_energy_eV_per_atom": -0.933, "energy_above_hull_meV_per_atom": 0, "cohesive_energy_eV_per_atom": 5.66, "band_gap_eV": 0.0, "states_at_fermi_level_per_eV_per_atom": 0.62, "unenhanced_sommerfeld_coefficient_mJ_per_K2_per_mol_of_atoms": 1.46, "density_g_per_cm3": 7.44, "volume_Å3_per_atom": 17.64, "magnetic_order": "none", "dimensions_of_bonding": 3, "is_polar": false, "nearest_neighbours_Å": {"Ni–As": 2.41, "Zr–Ni": 2.67}, "neighbours": {"Zr1": "3 Ni (2 at 2.74 and 1 at 3.00 Å), 4 As (2 at 2.77, 1 at 2.79 and 1 at 2.85 Å) and 9 Zr at 3.39 to 3.71 Å", "Zr2": "4 Ni (2 at 2.67, 1 at 2.74 and 1 at 2.95 Å), 3 As (2 at 2.81 and 1 at 2.90 Å) and 6 Zr (2 at 3.30, 2 at 3.39 and 2 at 3.46 Å)", "Ni": "2 As at 2.41 Å (100° apart) and 7 Zr at 2.67 to 3.00 Å", "As": "2 Ni at 2.41 Å (100° apart) and 7 Zr at 2.77 to 2.90 Å"}, "shortest_distances_of_other_pairs_Å": {"Ni–Ni": 3.71}, "lowest_mixture_of_other_formulas": [{"formula": "Zr3As2", "space_group": "Pnma", "share_of_atoms": 0.625, "formation_energy_eV_per_atom": -1.201, "structure_is_from": "the Materials Project"}, {"formula": "ZrNi3", "space_group": "P6_3/mmc", "share_of_atoms": 0.25, "formation_energy_eV_per_atom": -0.441, "structure_is_from": "the Materials Project"}, {"formula": "ZrNi", "space_group": "Cmcm", "share_of_atoms": 0.125, "formation_energy_eV_per_atom": -0.456, "structure_is_from": "the Materials Project"}], "energy_above_that_mixture_meV_per_atom": -15}, "structure": {"cell": {"a": 5.331, "b": 3.71, "c": 7.593, "beta": 110.01}, "sites": [["Zr", "2e", 0.2073, 0.25, 0.4206], ["Zr", "2e", 0.7274, 0.25, 0.9343], ["Ni", "2e", 0.1394, 0.25, 0.7968], ["As", "2e", 0.638, 0.25, 0.2904]], "relaxed_in": "r²SCAN", "before_relaxation": {"source": "a calculated one, made by putting other elements into a structure from the Materials Project or the Crystallography Open Database and relaxing it with the learned potential PET-OMat", "space_group": "P2_1/m", "cell": {"a": 5.361, "b": 3.71, "c": 7.61, "beta": 110.35}, "sites": [["Zr", "2e", 0.2079, 0.25, 0.4177], ["Zr", "2e", 0.7303, 0.25, 0.9353], ["Ni", "2e", 0.1352, 0.25, 0.7932], ["As", "2e", 0.636, 0.25, 0.2899]]}}, "notes_on_the_results": {"notes": ["Through its 4 As, Zr1 shares edges with 5 Zr, and corners with 14 Zr (Zr–As–Zr 74 to 152°). Through its 3 As, Zr2 shares edges with 3 Zr, and corners with 12 Zr (Zr–As–Zr 74 to 152°). That count leaves out Ni.", "The relaxed crystal is itself among the listed phases, one built by analogy with a form of Zr₂NiP.", "No lower state came from starting with parallel or opposed spins."]}, "run_times": {"relaxation_and_ground_state": ["The learned potential PET-OMat, first guess at the structure, which DFT may not use (8 atoms): 9 s on 4 vCPUs (AMD EPYC).", "r²SCAN single point, 9 runs (8 atoms): from 10 s (270 k-points, light settings) to 37 s (240 k-points, spin-polarised, light settings) on 4 vCPUs (AMD EPYC), summing to 3.1 min.", "r²SCAN single point, 5 runs: from 10 s (8 atoms, 630 k-points) to 25 s (16 atoms, 135 k-points, spin-polarised, light settings) on 16 vCPUs (AMD EPYC), summing to 1.7 min.", "r²SCAN relaxation (8 atoms, 270 k-points, 6 steps): 16 s on 16 vCPUs (AMD EPYC).", "r²SCAN single point with band energies (8 atoms, 320 k-points, bands at 452 k-points): 14 s on 16 vCPUs (AMD EPYC).", "Together these used 48 vCPU-minutes."]}}